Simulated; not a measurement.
{"material": "amorphous Al₀.₇Ca₀.₃O₁.₃₅ on 4H-SiC", "family": "amorphous insulators on GaN and silicon carbide", "design": {"channel": "4H-SiC", "host": "Al", "guest": "Ca", "share": 0.3, "nitrogen": 0}, "what": "one periodic stack of amorphous Al₀.₇Ca₀.₃O₁.₃₅ and 4H-SiC(0001), with two interfaces", "formula": "Al34Ca14C120H24O77Si120", "method": "Quenched from the melt with the learned potential PET-MAD, and partly relaxed in r²SCAN with the channel's inner planes held. The barriers use this stack's line-up, HSE06 edges for the channel, and dielectric-dependent PBE0 edges for the vibrating glass. The channel is two mirrored halves, whose backs are capped with hydrogen and face each other across a gap.", "check_against_measurements": {"summary": "Barriers for holes were compared with 18 photoemission values from three groups, mostly of simple oxides on GaN. A change of insulator within one group's values was 0.63 eV off, against 1.03 eV for predicting no change, but among the metal oxides alone it was hardly better than predicting no change. Barriers for electrons failed the same check (1.6 eV off, no better than no change), and oxynitrides, the interface's own dipole and the other properties are unchecked.", "properties": {"barrier for holes": {"bar": "missed, with an error in a change of 0.63 eV, where 0.5 was allowed and predicting no change gives 1.03", "least_change_taken_as_resolved": "0.65 eV"}}, "failed": {"barrier for electrons": "an error in a change of 1.63 eV, against a bar of 0.50 and 1.60 for predicting no change"}}, "known_limit": "Against 12 measured cases on GaN and SiC, ten of this method's conduction edges were within about 0.8 eV, as often high as low. MgO's was about 3 eV too low, and that of an oxide of Al and Ti 1.5 eV too high. So a change in the barrier for electrons between insulators was no better than predicting none.", "caveats": ["By our own rule, a cell is partly crystallised if its cations' strongest Bragg peak is over half a perfect crystal's. Glassy ones have 0.15 to 0.4 of it, and some lie between.", "The hybrid's gaps of these glasses can miss those of real films by about 2 eV either way. Silica's is 9.9 eV against a measured 8.9 (Afanas'ev and Stesmans, 2000), and MgO's barriers on GaN are 2.3 eV for holes and 0.1 for electrons, against a measured 1.2 and 2.8 (Supardan and colleagues, 2019)."], "against_photoemission": "This very pair wasn't compared. In the check's Al₂O₃ on 4H-SiC, the insulator's conduction edge over the channel's valence edge is 0.82 eV below one group's measured value, and the barrier for holes is 0.71 eV above one group's measured value. This design may miss by another amount.", "quench_ps": 13.8, "partly_crystallised": false, "strongest_bragg_peak_of_the_cations": 0.23, "barriers_ev": {"electrons": 1.27, "holes": 2.461}, "r2scan_gap_at_one_k_point_ev": 2.756, "largest_force_left_ev_angstrom": 0.04, "structure_from_learned_potential": {"lattice_angstrom": [[9.228, 5.328, 0.0], [-9.228, 5.328, 0.0], [0.0, 0.0, 46.363]], "sites_fractional": [["Si", 0.0076, 0.5031, 0.5942], ["Si", 0.1643, 0.8332, 0.5904], ["Si", 0.998, 0.0017, 0.5908], ["Si", 0.1684, 0.3319, 0.5913], ["Si", 0.3329, 0.662, 0.5924], ["Si", 0.3326, 0.1644, 0.5903], ["Si", 0.4987, 0.4959, 0.5901], ["Si", 0.6652, 0.8305, 0.5911], ["Si", 0.4986, 0.9968, 0.5902], ["Si", 0.6636, 0.3349, 0.5915], ["Si", 0.8351, 0.6673, 0.5921], ["Si", 0.8292, 0.1636, 0.5915], ["C", 0.1685, 0.6669, 0.5786], ["C", 0.3323, 0.9978, 0.5774], ["C", 0.166, 0.1656, 0.5775], ["C", 0.3332, 0.4983, 0.5772], ["C", 0.4979, 0.8293, 0.5776], ["C", 0.4987, 0.3313, 0.5765], ["C", 0.6673, 0.6642, 0.5785], ["C", 0.8315, 0.9994, 0.5773], ["C", 0.6651, 0.1675, 0.578], ["C", 0.837, 0.5002, 0.5796], ["C", 0.998, 0.8337, 0.5773], ["C", 0.9996, 0.3326, 0.5795], ["Si", 0.167, 0.6664, 0.5373], ["Si", 0.3332, 0.9995, 0.5366], ["Si", 0.1664, 0.1666, 0.5367], ["Si", 0.3332, 0.4998, 0.5367], ["Si", 0.4992, 0.8321, 0.5369], ["Si", 0.4998, 0.3329, 0.5363], ["Si", 0.667, 0.6664, 0.5371], ["Si", 0.833, 1.0, 0.5367], ["Si", 0.6665, 0.167, 0.5369], ["Si", 0.8345, 0.5002, 0.5376], ["Si", 0.9992, 0.8333, 0.5367], ["Si", 0.9997, 0.3334, 0.5376], ["C", 0.1667, 0.5, 0.5233], ["C", 0.3333, 0.8333, 0.5233], ["C", 0.1667, 1.0, 0.5233], ["C", 0.3333, 0.3333, 0.5233], ["C", 0.5, 0.6667, 0.5233], ["C", 0.5, 0.1667, 0.5233], ["C", 0.6667, 0.5, 0.5233], ["C", 0.8333, 0.8333, 0.5233], ["C", 0.6667, 1.0, 0.5233], ["C", 0.8333, 0.3333, 0.5233], ["C", 0.0, 0.6667, 0.5233], ["C", 0.0, 0.1667, 0.5233], ["Si", 0.1667, 0.5, 0.4825], ["Si", 0.3333, 0.8333, 0.4825], ["Si", 0.1667, 1.0, 0.4825], ["Si", 0.3333, 0.3333, 0.4825], ["Si", 0.5, 0.6667, 0.4825], ["Si", 0.5, 0.1667, 0.4825], ["Si", 0.6667, 0.5, 0.4825], ["Si", 0.8333, 0.8333, 0.4825], ["Si", 0.6667, 1.0, 0.4825], ["Si", 0.8333, 0.3333, 0.4825], ["Si", 0.0, 0.6667, 0.4825], ["Si", 0.0, 0.1667, 0.4825], ["C", 0.1667, 0.6667, 0.4689], ["C", 0.3333, 0.0, 0.4689], ["C", 0.1667, 0.1667, 0.4689], ["C", 0.3333, 0.5, 0.4689], ["C", 0.5, 0.8333, 0.4689], ["C", 0.5, 0.3333, 0.4689], ["C", 0.6667, 0.6667, 0.4689], ["C", 0.8333, 0.0, 0.4689], ["C", 0.6667, 0.1667, 0.4689], ["C", 0.8333, 0.5, 0.4689], ["C", 0.0, 0.8333, 0.4689], ["C", 0.0, 0.3333, 0.4689], ["Si", 0.1667, 0.6667, 0.4281], ["Si", 0.3333, 0.0, 0.4281], ["Si", 0.1667, 0.1667, 0.4281], ["Si", 0.3333, 0.5, 0.4281], ["Si", 0.5, 0.8333, 0.4281], ["Si", 0.5, 0.3333, 0.4281], ["Si", 0.6667, 0.6667, 0.4281], ["Si", 0.8333, 0.0, 0.4281], ["Si", 0.6667, 0.1667, 0.4281], ["Si", 0.8333, 0.5, 0.4281], ["Si", 0.0, 0.8333, 0.4281], ["Si", 0.0, 0.3333, 0.4281], ["C", 1.0, 0.5, 0.4147], ["C", 0.1667, 0.8333, 0.4147], ["C", 0.0, 0.0, 0.4147], ["C", 0.1667, 0.3333, 0.4147], ["C", 0.3333, 0.6667, 0.4147], ["C", 0.3333, 0.1667, 0.4147], ["C", 0.5, 0.5, 0.4147], ["C", 0.6667, 0.8333, 0.4147], ["C", 0.5, 1.0, 0.4147], ["C", 0.6667, 0.3333, 0.4147], ["C", 0.8333, 0.6667, 0.4147], ["C", 0.8333, 0.1667, 0.4147], ["Si", 1.0, 0.5, 0.3738], ["Si", 0.1667, 0.8333, 0.3738], ["Si", 0.0, 0.0, 0.3738], ["Si", 0.1667, 0.3333, 0.3738], ["Si", 0.3333, 0.6667, 0.3738], ["Si", 0.3333, 0.1667, 0.3738], ["Si", 0.5, 0.5, 0.3738], ["Si", 0.6667, 0.8333, 0.3738], ["Si", 0.5, 1.0, 0.3738], ["Si", 0.6667, 0.3333, 0.3738], ["Si", 0.8333, 0.6667, 0.3738], ["Si", 0.8333, 0.1667, 0.3738], ["C", 0.1667, 0.6667, 0.3602], ["C", 0.3333, 0.0, 0.3602], ["C", 0.1667, 0.1667, 0.3602], ["C", 0.3333, 0.5, 0.3602], ["C", 0.5, 0.8333, 0.3602], ["C", 0.5, 0.3333, 0.3602], ["C", 0.6667, 0.6667, 0.3602], ["C", 0.8333, 0.0, 0.3602], ["C", 0.6667, 0.1667, 0.3602], ["C", 0.8333, 0.5, 0.3602], ["C", 0.0, 0.8333, 0.3602], ["C", 0.0, 0.3333, 0.3602], ["H", 0.1667, 0.6667, 0.3372], ["H", 0.3333, 0.0, 0.3372], ["H", 0.1667, 0.1667, 0.3372], ["H", 0.3333, 0.5, 0.3372], ["H", 0.5, 0.8333, 0.3372], ["H", 0.5, 0.3333, 0.3372], ["H", 0.6667, 0.6667, 0.3372], ["H", 0.8333, 0.0, 0.3372], ["H", 0.6667, 0.1667, 0.3372], ["H", 0.8333, 0.5, 0.3372], ["H", 0.0, 0.8333, 0.3372], ["H", 0.0, 0.3333, 0.3372], ["Si", 0.0082, 0.5042, 0.0009], ["Si", 0.168, 0.8405, 0.9992], ["Si", 0.9954, 0.0015, 0.0009], ["Si", 0.1639, 0.3341, 0.9999], ["Si", 0.3346, 0.6713, 0.0004], ["Si", 0.3282, 0.1692, 0.0018], ["Si", 0.4998, 0.5055, 0.0013], ["Si", 0.6687, 0.8356, 0.9987], ["Si", 0.5017, 0.011, 0.998], ["Si", 0.664, 0.3371, 0.002], ["Si", 0.8417, 0.6706, 0.9981], ["Si", 0.8332, 0.1749, 0.9993], ["C", 0.1702, 0.6739, 0.0136], ["C", 0.3341, 0.0046, 0.0133], ["C", 0.1621, 0.1678, 0.014], ["C", 0.3326, 0.5025, 0.0137], ["C", 0.5029, 0.8397, 0.0116], ["C", 0.4973, 0.3377, 0.0145], ["C", 0.6711, 0.6698, 0.0122], ["C", 0.8295, 0.0036, 0.0129], ["C", 0.6668, 0.1718, 0.0137], ["C", 0.8369, 0.5031, 0.0127], ["C", 0.0, 0.8363, 0.0136], ["C", 0.0008, 0.3355, 0.0143], ["Si", 0.1675, 0.6682, 0.0543], ["Si", 0.3335, 0.0004, 0.0541], ["Si", 0.1656, 0.1667, 0.0546], ["Si", 0.3329, 0.5001, 0.0545], ["Si", 0.5009, 0.835, 0.0536], ["Si", 0.4994, 0.3341, 0.055], ["Si", 0.668, 0.6675, 0.0539], ["Si", 0.8321, 0.0005, 0.0541], ["Si", 0.6667, 0.1671, 0.0543], ["Si", 0.8343, 0.5009, 0.0541], ["Si", 0.9998, 0.8334, 0.0542], ["Si", 1.0, 0.3334, 0.0545], ["C", 0.1667, 0.5, 0.0678], ["C", 0.3333, 0.8333, 0.0678], ["C", 0.1667, 1.0, 0.0678], ["C", 0.3333, 0.3333, 0.0678], ["C", 0.5, 0.6667, 0.0678], ["C", 0.5, 0.1667, 0.0678], ["C", 0.6667, 0.5, 0.0678], ["C", 0.8333, 0.8333, 0.0678], ["C", 0.6667, 1.0, 0.0678], ["C", 0.8333, 0.3333, 0.0678], ["C", 0.0, 0.6667, 0.0678], ["C", 0.0, 0.1667, 0.0678], ["Si", 0.1667, 0.5, 0.1086], ["Si", 0.3333, 0.8333, 0.1086], ["Si", 0.1667, 1.0, 0.1086], ["Si", 0.3333, 0.3333, 0.1086], ["Si", 0.5, 0.6667, 0.1086], ["Si", 0.5, 0.1667, 0.1086], ["Si", 0.6667, 0.5, 0.1086], ["Si", 0.8333, 0.8333, 0.1086], ["Si", 0.6667, 1.0, 0.1086], ["Si", 0.8333, 0.3333, 0.1086], ["Si", 0.0, 0.6667, 0.1086], ["Si", 0.0, 0.1667, 0.1086], ["C", 0.1667, 0.6667, 0.1222], ["C", 0.3333, 0.0, 0.1222], ["C", 0.1667, 0.1667, 0.1222], ["C", 0.3333, 0.5, 0.1222], ["C", 0.5, 0.8333, 0.1222], ["C", 0.5, 0.3333, 0.1222], ["C", 0.6667, 0.6667, 0.1222], ["C", 0.8333, 0.0, 0.1222], ["C", 0.6667, 0.1667, 0.1222], ["C", 0.8333, 0.5, 0.1222], ["C", 0.0, 0.8333, 0.1222], ["C", 0.0, 0.3333, 0.1222], ["Si", 0.1667, 0.6667, 0.1629], ["Si", 0.3333, 0.0, 0.1629], ["Si", 0.1667, 0.1667, 0.1629], ["Si", 0.3333, 0.5, 0.1629], ["Si", 0.5, 0.8333, 0.1629], ["Si", 0.5, 0.3333, 0.1629], ["Si", 0.6667, 0.6667, 0.1629], ["Si", 0.8333, 0.0, 0.1629], ["Si", 0.6667, 0.1667, 0.1629], ["Si", 0.8333, 0.5, 0.1629], ["Si", 0.0, 0.8333, 0.1629], ["Si", 0.0, 0.3333, 0.1629], ["C", 1.0, 0.5, 0.1764], ["C", 0.1667, 0.8333, 0.1764], ["C", 0.0, 0.0, 0.1764], ["C", 0.1667, 0.3333, 0.1764], ["C", 0.3333, 0.6667, 0.1764], ["C", 0.3333, 0.1667, 0.1764], ["C", 0.5, 0.5, 0.1764], ["C", 0.6667, 0.8333, 0.1764], ["C", 0.5, 1.0, 0.1764], ["C", 0.6667, 0.3333, 0.1764], ["C", 0.8333, 0.6667, 0.1764], ["C", 0.8333, 0.1667, 0.1764], ["Si", 1.0, 0.5, 0.2172], ["Si", 0.1667, 0.8333, 0.2172], ["Si", 0.0, 0.0, 0.2172], ["Si", 0.1667, 0.3333, 0.2172], ["Si", 0.3333, 0.6667, 0.2172], ["Si", 0.3333, 0.1667, 0.2172], ["Si", 0.5, 0.5, 0.2172], ["Si", 0.6667, 0.8333, 0.2172], ["Si", 0.5, 1.0, 0.2172], ["Si", 0.6667, 0.3333, 0.2172], ["Si", 0.8333, 0.6667, 0.2172], ["Si", 0.8333, 0.1667, 0.2172], ["C", 0.1667, 0.6667, 0.2308], ["C", 0.3333, 0.0, 0.2308], ["C", 0.1667, 0.1667, 0.2308], ["C", 0.3333, 0.5, 0.2308], ["C", 0.5, 0.8333, 0.2308], ["C", 0.5, 0.3333, 0.2308], ["C", 0.6667, 0.6667, 0.2308], ["C", 0.8333, 0.0, 0.2308], ["C", 0.6667, 0.1667, 0.2308], ["C", 0.8333, 0.5, 0.2308], ["C", 0.0, 0.8333, 0.2308], ["C", 0.0, 0.3333, 0.2308], ["H", 0.1667, 0.6667, 0.2539], ["H", 0.3333, 0.0, 0.2539], ["H", 0.1667, 0.1667, 0.2539], ["H", 0.3333, 0.5, 0.2539], ["H", 0.5, 0.8333, 0.2539], ["H", 0.5, 0.3333, 0.2539], ["H", 0.6667, 0.6667, 0.2539], ["H", 0.8333, 0.0, 0.2539], ["H", 0.6667, 0.1667, 0.2539], ["H", 0.8333, 0.5, 0.2539], ["H", 0.0, 0.8333, 0.2539], ["H", 0.0, 0.3333, 0.2539], ["Al", 0.6535, 0.9829, 0.6412], ["O", 0.0198, 0.1423, 0.7654], ["O", 0.4421, 0.4643, 0.8724], ["O", 0.3142, 0.5109, 0.8235], ["Al", 0.4799, 0.3032, 0.6462], ["O", 0.0556, 0.6394, 0.7608], ["O", 0.7985, 0.8512, 0.7837], ["O", 0.8336, 0.1917, 0.9646], ["O", 0.3083, 0.5196, 0.9213], ["O", 0.6885, 0.1835, 0.9128], ["Ca", 0.06, 0.9514, 0.8668], ["Al", 0.1852, 0.6076, 0.6602], ["O", 0.2312, 0.886, 0.8583], ["O", 0.8748, 0.9681, 0.8427], ["Al", 0.481, 0.5324, 0.8356], ["O", 0.8518, 0.0367, 0.9167], ["Al", 0.0793, 0.2516, 0.7339], ["O", 0.1783, 0.3347, 0.6269], ["Al", 0.0866, 0.0003, 0.7053], ["O", 0.509, 0.0369, 0.9637], ["O", 0.15, 0.8388, 0.6257], ["O", 0.9957, 0.3639, 0.7372], ["O", 0.3422, 0.6948, 0.8701], ["Al", 0.4644, 0.1616, 0.7081], ["O", 0.8273, 0.5336, 0.8183], ["Al", 0.4855, 0.3364, 0.9523], ["O", 0.7866, 0.4706, 0.7095], ["O", 0.9967, 0.9989, 0.6266], ["O", 0.6409, 0.9544, 0.6779], ["O", 0.4987, 0.5052, 0.9636], ["Al", 0.7129, 0.0805, 0.7062], ["O", 0.278, 0.5209, 0.6769], ["Al", 0.235, 0.6053, 0.8377], ["O", 0.7536, 0.9965, 0.7349], ["Ca", 0.9177, 0.7198, 0.7848], ["Al", 0.6553, 0.4849, 0.7296], ["O", 0.6908, 0.0136, 0.8084], ["O", 0.5079, 0.1975, 0.6721], ["O", 0.4297, 0.0267, 0.8089], ["Al", 0.7308, 0.8721, 0.8168], ["O", 0.4876, 0.3152, 0.7262], ["O", 0.8452, 0.2427, 0.6895], ["O", 0.5511, 0.573, 0.7173], ["Al", 0.4095, 0.5956, 0.89], ["O", 0.5127, 0.4333, 0.81], ["O", 0.3229, 0.6333, 0.6279], ["Al", 0.6636, 0.4201, 0.7984], ["O", 0.6065, 0.7205, 0.8368], ["O", 0.0392, 0.8728, 0.6776], ["O", 0.6489, 0.3487, 0.6266], ["Al", 0.2425, 0.733, 0.7737], ["O", 0.2228, 0.1647, 0.8856], ["Al", 0.3953, 0.4013, 0.7082], ["O", 0.3384, 0.6567, 0.965], ["O", 0.7858, 0.2532, 0.8469], ["Al", 0.8437, 0.8995, 0.9396], ["O", 0.8641, 0.6736, 0.9622], ["Al", 0.259, 0.9045, 0.8214], ["Ca", 0.8299, 0.4577, 0.9381], ["Al", 0.6054, 0.1104, 0.8268], ["O", 0.9805, 0.9989, 0.9659], ["O", 0.4765, 0.2617, 0.9188], ["O", 0.8528, 0.6823, 0.6282], ["O", 0.0553, 0.5129, 0.854], ["Al", 0.5056, 0.092, 0.9283], ["Ca", 0.2388, 0.0442, 0.7649], ["Al", 0.3781, 0.8881, 0.8757], ["O", 0.6635, 0.2559, 0.798], ["O", 0.4854, 0.4767, 0.6257], ["O", 0.6977, 0.5201, 0.7656], ["O", 0.9957, 0.3954, 0.8005], ["Al", 0.4818, 0.6555, 0.9441], ["O", 0.0349, 0.547, 0.6857], ["Al", 0.9117, 0.4062, 0.7081], ["Ca", 0.9449, 0.1675, 0.8118], ["Ca", 0.8326, 0.49, 0.6567], ["O", 0.6416, 0.3441, 0.9668], ["O", 0.6621, 0.8377, 0.626], ["O", 0.3404, 0.1643, 0.6254], ["Ca", 0.4128, 0.505, 0.7729], ["O", 0.5057, 0.9906, 0.6256], ["O", 0.051, 0.1431, 0.7026], ["Al", 0.0002, 0.8482, 0.6412], ["O", 0.2571, 0.5813, 0.7648], ["Al", 0.6901, 0.2694, 0.8774], ["O", 0.3286, 0.1907, 0.9666], ["O", 0.0278, 0.5156, 0.6299], ["Al", 0.1544, 0.4779, 0.9438], ["O", 0.1591, 0.3358, 0.9644], ["O", 0.669, 0.8143, 0.962], ["O", 0.9682, 0.8684, 0.918], ["Al", 0.8491, 0.1915, 0.9273], ["O", 0.3846, 0.9418, 0.9106], ["O", 0.2701, 0.0437, 0.711], ["Ca", 0.6939, 0.9116, 0.8768], ["O", 0.9991, 0.9064, 0.7379], ["O", 0.5798, 0.1076, 0.7224], ["Al", 0.3359, 0.467, 0.6461], ["Al", 0.9991, 0.5095, 0.8901], ["O", 0.0505, 0.6468, 0.9158], ["O", 0.8106, 0.1423, 0.6271], ["Al", 0.0326, 0.7694, 0.9379], ["Al", 0.4087, 0.2781, 0.8818], ["O", 0.5653, 0.7206, 0.9099], ["Ca", 0.9972, 0.2001, 0.6586], ["O", 0.1238, 0.9187, 0.8035], ["O", 0.8134, 0.4441, 0.8895], ["O", 0.2667, 0.3572, 0.7355], ["Ca", 0.3327, 0.9774, 0.6565], ["O", 0.2915, 0.7771, 0.6788], ["O", 0.0299, 0.5077, 0.966], ["O", 0.3274, 0.8877, 0.7539], ["O", 0.0007, 0.3711, 0.9166], ["O", 0.3852, 0.3602, 0.6712], ["Al", 0.8976, 0.4235, 0.8282], ["Al", 0.0621, 0.478, 0.7674], ["Ca", 0.5753, 0.043, 0.7683], ["Ca", 0.1365, 0.762, 0.7141], ["O", 0.1647, 0.8499, 0.9644], ["O", 0.5302, 0.2461, 0.8629], ["Ca", 0.1494, 0.1444, 0.9312], ["Al", 0.8791, 0.9651, 0.7537], ["O", 0.2392, 0.7306, 0.8119], ["Ca", 0.4691, 0.7358, 0.6964], ["O", 0.5523, 0.9985, 0.8603]]}, "structure_after_r2scan": {"lattice_angstrom": [[9.228, 5.328, 0.0], [-9.228, 5.328, 0.0], [0.0, 0.0, 46.363]], "sites_fractional": [["Si", 0.0063, 0.5011, 0.5939], ["Si", 0.1637, 0.8312, 0.5901], ["Si", 0.9974, 0.9995, 0.5906], ["Si", 0.1674, 0.3299, 0.5913], ["Si", 0.3318, 0.6599, 0.5922], ["Si", 0.3322, 0.1627, 0.5903], ["Si", 0.4977, 0.4941, 0.5901], ["Si", 0.6645, 0.8286, 0.5909], ["Si", 0.4981, 0.9948, 0.5902], ["Si", 0.6627, 0.333, 0.5915], ["Si", 0.8337, 0.6652, 0.5918], ["Si", 0.8282, 0.1611, 0.5915], ["C", 0.1677, 0.6654, 0.5784], ["C", 0.332, 0.9962, 0.5773], ["C", 0.1655, 0.1639, 0.5775], ["C", 0.3323, 0.4965, 0.5772], ["C", 0.4971, 0.8275, 0.5774], ["C", 0.4981, 0.3299, 0.5765], ["C", 0.6661, 0.6624, 0.5783], ["C", 0.8312, 0.9976, 0.5772], ["C", 0.6646, 0.166, 0.578], ["C", 0.8357, 0.4983, 0.5795], ["C", 0.9973, 0.8319, 0.5771], ["C", 0.9987, 0.3305, 0.5795], ["Si", 0.167, 0.6663, 0.5373], ["Si", 0.3332, 0.9992, 0.5367], ["Si", 0.1664, 0.1663, 0.5368], ["Si", 0.3331, 0.4995, 0.5368], ["Si", 0.4989, 0.8317, 0.5369], ["Si", 0.4996, 0.3326, 0.5364], ["Si", 0.6667, 0.666, 0.5371], ["Si", 0.833, 0.9997, 0.5368], ["Si", 0.6664, 0.1668, 0.5371], ["Si", 0.8342, 0.4997, 0.5377], ["Si", 0.9991, 0.833, 0.5367], ["Si", 0.9995, 0.3329, 0.5376], ["C", 0.1667, 0.5, 0.5233], ["C", 0.3333, 0.8333, 0.5233], ["C", 0.1667, 1.0, 0.5233], ["C", 0.3333, 0.3333, 0.5233], ["C", 0.5, 0.6667, 0.5233], ["C", 0.5, 0.1667, 0.5233], ["C", 0.6667, 0.5, 0.5233], ["C", 0.8333, 0.8333, 0.5233], ["C", 0.6667, 1.0, 0.5233], ["C", 0.8333, 0.3333, 0.5233], ["C", 0.0, 0.6667, 0.5233], ["C", 0.0, 0.1667, 0.5233], ["Si", 0.1667, 0.5, 0.4825], ["Si", 0.3333, 0.8333, 0.4825], ["Si", 0.1667, 1.0, 0.4825], ["Si", 0.3333, 0.3333, 0.4825], ["Si", 0.5, 0.6667, 0.4825], ["Si", 0.5, 0.1667, 0.4825], ["Si", 0.6667, 0.5, 0.4825], ["Si", 0.8333, 0.8333, 0.4825], ["Si", 0.6667, 1.0, 0.4825], ["Si", 0.8333, 0.3333, 0.4825], ["Si", 0.0, 0.6667, 0.4825], ["Si", 0.0, 0.1667, 0.4825], ["C", 0.1667, 0.6667, 0.4689], ["C", 0.3333, 0.0, 0.4689], ["C", 0.1667, 0.1667, 0.4689], ["C", 0.3333, 0.5, 0.4689], ["C", 0.5, 0.8333, 0.4689], ["C", 0.5, 0.3333, 0.4689], ["C", 0.6667, 0.6667, 0.4689], ["C", 0.8333, 0.0, 0.4689], ["C", 0.6667, 0.1667, 0.4689], ["C", 0.8333, 0.5, 0.4689], ["C", 0.0, 0.8333, 0.4689], ["C", 0.0, 0.3333, 0.4689], ["Si", 0.1667, 0.6667, 0.4281], ["Si", 0.3333, 0.0, 0.4281], ["Si", 0.1667, 0.1667, 0.4281], ["Si", 0.3333, 0.5, 0.4281], ["Si", 0.5, 0.8333, 0.4281], ["Si", 0.5, 0.3333, 0.4281], ["Si", 0.6667, 0.6667, 0.4281], ["Si", 0.8333, 0.0, 0.4281], ["Si", 0.6667, 0.1667, 0.4281], ["Si", 0.8333, 0.5, 0.4281], ["Si", 0.0, 0.8333, 0.4281], ["Si", 0.0, 0.3333, 0.4281], ["C", 1.0, 0.5, 0.4147], ["C", 0.1667, 0.8333, 0.4147], ["C", 0.0, 0.0, 0.4147], ["C", 0.1667, 0.3333, 0.4147], ["C", 0.3333, 0.6667, 0.4147], ["C", 0.3333, 0.1667, 0.4147], ["C", 0.5, 0.5, 0.4147], ["C", 0.6667, 0.8333, 0.4147], ["C", 0.5, 1.0, 0.4147], ["C", 0.6667, 0.3333, 0.4147], ["C", 0.8333, 0.6667, 0.4147], ["C", 0.8333, 0.1667, 0.4147], ["Si", 1.0, 0.5, 0.3738], ["Si", 0.1667, 0.8333, 0.3738], ["Si", 0.0, 0.0, 0.3738], ["Si", 0.1667, 0.3333, 0.3738], ["Si", 0.3333, 0.6667, 0.3738], ["Si", 0.3333, 0.1667, 0.3738], ["Si", 0.5, 0.5, 0.3738], ["Si", 0.6667, 0.8333, 0.3738], ["Si", 0.5, 1.0, 0.3738], ["Si", 0.6667, 0.3333, 0.3738], ["Si", 0.8333, 0.6667, 0.3738], ["Si", 0.8333, 0.1667, 0.3738], ["C", 0.1667, 0.6667, 0.3602], ["C", 0.3333, 0.0, 0.3602], ["C", 0.1667, 0.1667, 0.3602], ["C", 0.3333, 0.5, 0.3602], ["C", 0.5, 0.8333, 0.3602], ["C", 0.5, 0.3333, 0.3602], ["C", 0.6667, 0.6667, 0.3602], ["C", 0.8333, 0.0, 0.3602], ["C", 0.6667, 0.1667, 0.3602], ["C", 0.8333, 0.5, 0.3602], ["C", 0.0, 0.8333, 0.3602], ["C", 0.0, 0.3333, 0.3602], ["H", 0.1667, 0.6667, 0.3372], ["H", 0.3333, 0.0, 0.3372], ["H", 0.1667, 0.1667, 0.3372], ["H", 0.3333, 0.5, 0.3372], ["H", 0.5, 0.8333, 0.3372], ["H", 0.5, 0.3333, 0.3372], ["H", 0.6667, 0.6667, 0.3372], ["H", 0.8333, 0.0, 0.3372], ["H", 0.6667, 0.1667, 0.3372], ["H", 0.8333, 0.5, 0.3372], ["H", 0.0, 0.8333, 0.3372], ["H", 0.0, 0.3333, 0.3372], ["Si", 0.008, 0.5024, 0.0005], ["Si", 0.1684, 0.8389, 0.999], ["Si", 0.9962, 0.0004, 0.0008], ["Si", 0.1646, 0.333, 0.9999], ["Si", 0.3349, 0.6699, 0.0002], ["Si", 0.3289, 0.1675, 0.0015], ["Si", 0.5003, 0.5041, 0.0012], ["Si", 0.6692, 0.8343, 0.9987], ["Si", 0.5024, 0.0095, 0.9979], ["Si", 0.6654, 0.3358, 0.0018], ["Si", 0.842, 0.6689, 0.998], ["Si", 0.8338, 0.173, 0.9992], ["C", 0.1703, 0.6723, 0.0134], ["C", 0.3346, 0.0031, 0.0131], ["C", 0.1631, 0.1667, 0.0139], ["C", 0.3333, 0.5015, 0.0137], ["C", 0.5032, 0.8385, 0.0115], ["C", 0.4981, 0.3364, 0.0143], ["C", 0.6713, 0.6684, 0.0122], ["C", 0.8303, 0.0023, 0.0129], ["C", 0.6675, 0.1704, 0.0137], ["C", 0.8374, 0.5018, 0.0127], ["C", 0.0006, 0.8354, 0.0135], ["C", 0.0012, 0.3344, 0.0142], ["Si", 0.1675, 0.6679, 0.0541], ["Si", 0.3335, 0.0001, 0.054], ["Si", 0.1655, 0.1664, 0.0545], ["Si", 0.3329, 0.4998, 0.0544], ["Si", 0.5009, 0.8348, 0.0534], ["Si", 0.4993, 0.3338, 0.0548], ["Si", 0.6681, 0.6672, 0.0538], ["Si", 0.8321, 0.0002, 0.0539], ["Si", 0.6668, 0.1669, 0.0542], ["Si", 0.8345, 0.5005, 0.054], ["Si", 0.9999, 0.8332, 0.0541], ["Si", 1.0, 0.3331, 0.0544], ["C", 0.1667, 0.5, 0.0678], ["C", 0.3333, 0.8333, 0.0678], ["C", 0.1667, 1.0, 0.0678], ["C", 0.3333, 0.3333, 0.0678], ["C", 0.5, 0.6667, 0.0678], ["C", 0.5, 0.1667, 0.0678], ["C", 0.6667, 0.5, 0.0678], ["C", 0.8333, 0.8333, 0.0678], ["C", 0.6667, 1.0, 0.0678], ["C", 0.8333, 0.3333, 0.0678], ["C", 0.0, 0.6667, 0.0678], ["C", 0.0, 0.1667, 0.0678], ["Si", 0.1667, 0.5, 0.1086], ["Si", 0.3333, 0.8333, 0.1086], ["Si", 0.1667, 1.0, 0.1086], ["Si", 0.3333, 0.3333, 0.1086], ["Si", 0.5, 0.6667, 0.1086], ["Si", 0.5, 0.1667, 0.1086], ["Si", 0.6667, 0.5, 0.1086], ["Si", 0.8333, 0.8333, 0.1086], ["Si", 0.6667, 1.0, 0.1086], ["Si", 0.8333, 0.3333, 0.1086], ["Si", 0.0, 0.6667, 0.1086], ["Si", 0.0, 0.1667, 0.1086], ["C", 0.1667, 0.6667, 0.1222], ["C", 0.3333, 0.0, 0.1222], ["C", 0.1667, 0.1667, 0.1222], ["C", 0.3333, 0.5, 0.1222], ["C", 0.5, 0.8333, 0.1222], ["C", 0.5, 0.3333, 0.1222], ["C", 0.6667, 0.6667, 0.1222], ["C", 0.8333, 0.0, 0.1222], ["C", 0.6667, 0.1667, 0.1222], ["C", 0.8333, 0.5, 0.1222], ["C", 0.0, 0.8333, 0.1222], ["C", 0.0, 0.3333, 0.1222], ["Si", 0.1667, 0.6667, 0.1629], ["Si", 0.3333, 0.0, 0.1629], ["Si", 0.1667, 0.1667, 0.1629], ["Si", 0.3333, 0.5, 0.1629], ["Si", 0.5, 0.8333, 0.1629], ["Si", 0.5, 0.3333, 0.1629], ["Si", 0.6667, 0.6667, 0.1629], ["Si", 0.8333, 0.0, 0.1629], ["Si", 0.6667, 0.1667, 0.1629], ["Si", 0.8333, 0.5, 0.1629], ["Si", 0.0, 0.8333, 0.1629], ["Si", 0.0, 0.3333, 0.1629], ["C", 1.0, 0.5, 0.1764], ["C", 0.1667, 0.8333, 0.1764], ["C", 0.0, 0.0, 0.1764], ["C", 0.1667, 0.3333, 0.1764], ["C", 0.3333, 0.6667, 0.1764], ["C", 0.3333, 0.1667, 0.1764], ["C", 0.5, 0.5, 0.1764], ["C", 0.6667, 0.8333, 0.1764], ["C", 0.5, 1.0, 0.1764], ["C", 0.6667, 0.3333, 0.1764], ["C", 0.8333, 0.6667, 0.1764], ["C", 0.8333, 0.1667, 0.1764], ["Si", 1.0, 0.5, 0.2172], ["Si", 0.1667, 0.8333, 0.2172], ["Si", 0.0, 0.0, 0.2172], ["Si", 0.1667, 0.3333, 0.2172], ["Si", 0.3333, 0.6667, 0.2172], ["Si", 0.3333, 0.1667, 0.2172], ["Si", 0.5, 0.5, 0.2172], ["Si", 0.6667, 0.8333, 0.2172], ["Si", 0.5, 1.0, 0.2172], ["Si", 0.6667, 0.3333, 0.2172], ["Si", 0.8333, 0.6667, 0.2172], ["Si", 0.8333, 0.1667, 0.2172], ["C", 0.1667, 0.6667, 0.2308], ["C", 0.3333, 0.0, 0.2308], ["C", 0.1667, 0.1667, 0.2308], ["C", 0.3333, 0.5, 0.2308], ["C", 0.5, 0.8333, 0.2308], ["C", 0.5, 0.3333, 0.2308], ["C", 0.6667, 0.6667, 0.2308], ["C", 0.8333, 0.0, 0.2308], ["C", 0.6667, 0.1667, 0.2308], ["C", 0.8333, 0.5, 0.2308], ["C", 0.0, 0.8333, 0.2308], ["C", 0.0, 0.3333, 0.2308], ["H", 0.1667, 0.6667, 0.2539], ["H", 0.3333, 0.0, 0.2539], ["H", 0.1667, 0.1667, 0.2539], ["H", 0.3333, 0.5, 0.2539], ["H", 0.5, 0.8333, 0.2539], ["H", 0.5, 0.3333, 0.2539], ["H", 0.6667, 0.6667, 0.2539], ["H", 0.8333, 0.0, 0.2539], ["H", 0.6667, 0.1667, 0.2539], ["H", 0.8333, 0.5, 0.2539], ["H", 0.0, 0.8333, 0.2539], ["H", 0.0, 0.3333, 0.2539], ["Al", 0.6519, 0.9784, 0.6412], ["O", 0.0166, 0.1295, 0.7649], ["O", 0.4454, 0.4592, 0.8727], ["O", 0.3206, 0.5058, 0.8235], ["Al", 0.4801, 0.2979, 0.6464], ["O", 0.0566, 0.6278, 0.7607], ["O", 0.8004, 0.8383, 0.7836], ["O", 0.8343, 0.1878, 0.9645], ["O", 0.3085, 0.5172, 0.9211], ["O", 0.6907, 0.1819, 0.9126], ["Ca", 0.0659, 0.9477, 0.8678], ["Al", 0.1848, 0.602, 0.6597], ["O", 0.2357, 0.8821, 0.858], ["O", 0.88, 0.9607, 0.8426], ["Al", 0.4859, 0.5242, 0.8357], ["O", 0.8522, 0.0334, 0.9166], ["Al", 0.0777, 0.2399, 0.7336], ["O", 0.1772, 0.3313, 0.6269], ["Al", 0.0849, 0.9901, 0.7048], ["O", 0.5101, 0.035, 0.9636], ["O", 0.1489, 0.8362, 0.6254], ["O", 0.9982, 0.3552, 0.7368], ["O", 0.3478, 0.6917, 0.8697], ["Al", 0.4644, 0.1505, 0.7078], ["O", 0.8302, 0.5203, 0.8179], ["Al", 0.4879, 0.3344, 0.9526], ["O", 0.7861, 0.4605, 0.7092], ["O", 0.9959, 0.9954, 0.6264], ["O", 0.6382, 0.9447, 0.6777], ["O", 0.4992, 0.5028, 0.9635], ["Al", 0.7125, 0.0689, 0.7061], ["O", 0.2782, 0.5167, 0.6766], ["Al", 0.2403, 0.599, 0.8376], ["O", 0.7507, 0.9811, 0.7345], ["Ca", 0.919, 0.7072, 0.7849], ["Al", 0.6557, 0.4737, 0.7299], ["O", 0.6955, 0.0028, 0.8079], ["O", 0.5066, 0.1901, 0.6719], ["O", 0.4335, 0.0119, 0.8088], ["Al", 0.7361, 0.8622, 0.8168], ["O", 0.4882, 0.3034, 0.7264], ["O", 0.8457, 0.2309, 0.6898], ["O", 0.5484, 0.561, 0.719], ["Al", 0.4123, 0.5909, 0.89], ["O", 0.5161, 0.4241, 0.81], ["O", 0.3201, 0.6295, 0.6276], ["Al", 0.6657, 0.4077, 0.7985], ["O", 0.6124, 0.712, 0.837], ["O", 0.0351, 0.8625, 0.6772], ["O", 0.6486, 0.3466, 0.6266], ["Al", 0.2432, 0.7232, 0.7735], ["O", 0.2273, 0.1617, 0.8867], ["Al", 0.3956, 0.3899, 0.7089], ["O", 0.339, 0.6542, 0.9648], ["O", 0.7884, 0.2446, 0.8465], ["Al", 0.8444, 0.8969, 0.9399], ["O", 0.8646, 0.6706, 0.9622], ["Al", 0.261, 0.8959, 0.821], ["Ca", 0.829, 0.4551, 0.937], ["Al", 0.6099, 0.0991, 0.8261], ["O", 0.9812, 0.9978, 0.9658], ["O", 0.4827, 0.2615, 0.919], ["O", 0.8513, 0.6796, 0.6277], ["O", 0.0611, 0.506, 0.8542], ["Al", 0.5082, 0.0902, 0.9283], ["Ca", 0.2363, 0.035, 0.7638], ["Al", 0.3833, 0.885, 0.8754], ["O", 0.6627, 0.2424, 0.7973], ["O", 0.4837, 0.4735, 0.6256], ["O", 0.7005, 0.5082, 0.7658], ["O", 0.9996, 0.3852, 0.8005], ["Al", 0.4824, 0.6526, 0.9441], ["O", 0.0341, 0.5373, 0.6854], ["Al", 0.9114, 0.3961, 0.7078], ["Ca", 0.9469, 0.1574, 0.8115], ["Ca", 0.8336, 0.4892, 0.6566], ["O", 0.6448, 0.3437, 0.9667], ["O", 0.6608, 0.8345, 0.6257], ["O", 0.3405, 0.1614, 0.6254], ["Ca", 0.4164, 0.4945, 0.7725], ["O", 0.5046, 0.9867, 0.6255], ["O", 0.0512, 0.1338, 0.7021], ["Al", 0.9989, 0.844, 0.6407], ["O", 0.2603, 0.572, 0.7649], ["Al", 0.6928, 0.264, 0.8767], ["O", 0.3301, 0.1888, 0.9664], ["O", 0.0258, 0.5136, 0.6295], ["Al", 0.1555, 0.4756, 0.944], ["O", 0.1602, 0.3342, 0.9644], ["O", 0.6699, 0.8127, 0.962], ["O", 0.9672, 0.864, 0.9181], ["Al", 0.8493, 0.188, 0.9274], ["O", 0.3897, 0.9406, 0.91], ["O", 0.2688, 0.0338, 0.7105], ["Ca", 0.6989, 0.9047, 0.8766], ["O", 0.9987, 0.896, 0.7373], ["O", 0.5782, 0.0947, 0.7221], ["Al", 0.3354, 0.4614, 0.6462], ["Al", 0.0029, 0.5057, 0.89], ["O", 0.0504, 0.6443, 0.9154], ["O", 0.8091, 0.1384, 0.6271], ["Al", 0.0326, 0.7657, 0.9381], ["Al", 0.4132, 0.2748, 0.8825], ["O", 0.5676, 0.7153, 0.91], ["Ca", 0.9959, 0.1907, 0.6581], ["O", 0.1275, 0.9092, 0.8023], ["O", 0.8178, 0.4397, 0.888], ["O", 0.2652, 0.3421, 0.7359], ["Ca", 0.3312, 0.9711, 0.656], ["O", 0.2897, 0.7709, 0.6785], ["O", 0.0289, 0.5048, 0.9656], ["O", 0.3262, 0.8771, 0.7533], ["O", 0.0016, 0.3672, 0.9166], ["O", 0.3884, 0.3571, 0.6715], ["Al", 0.9046, 0.4155, 0.8285], ["Al", 0.0652, 0.4678, 0.7673], ["Ca", 0.574, 0.0304, 0.7679], ["Ca", 0.1357, 0.7526, 0.7139], ["O", 0.1651, 0.8474, 0.9642], ["O", 0.5324, 0.2422, 0.8632], ["Ca", 0.1505, 0.1454, 0.9318], ["Al", 0.8772, 0.9518, 0.7535], ["O", 0.2386, 0.7205, 0.8118], ["Ca", 0.4665, 0.7285, 0.6968], ["O", 0.5582, 0.9931, 0.8601]]}, "definitions": "The barrier for holes is the channel's valence edge less the insulator's, and that for electrons is the insulator's conduction edge less the channel's. By our own rule, the glass's valence edge passes over one filled level for every 20 anions, which in oxides usually puts it 0.2 to 0.7 eV under the highest, and with nitrogen can put it further. Its conduction edge passes over up to as many empty levels that are spread over fewer than ten atoms.", "run_times": ["r²SCAN and HSE06 on the channel's crystal (8 atoms): 8 s on 16 vCPUs (Intel Xeon).", "melt, quench and vibrations of the glass with PET-MAD, 6 runs (120 atoms): 1,281 to 2,503 s each on 4 vCPUs (AMD EPYC, Intel Xeon).", "r²SCAN relaxation of the glass in the DFT code, 6 runs (120 atoms): 113 to 518 s each on 16 vCPUs (AMD EPYC, Intel Xeon).", "levels of the glass in the DFT code, once with HSE06 and twice with dielectric-dependent PBE0, 6 runs (120 atoms): 210 to 281 s each on 16 vCPUs (AMD EPYC).", "melt and quench of the insulator on the channel with PET-MAD, 10 runs (293 atoms): 1,197 to 1,893 s each on 16 vCPUs (AMD EPYC).", "r²SCAN relaxation of the stack in the DFT code, 10 runs (389 atoms): 230 to 676 s each on 16 vCPUs (Intel Xeon)."]}